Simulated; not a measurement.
{"formula": "I", "space_group": "Cmce", "property": "relaxed structure and ground state", "method": {"name": "MS2", "program": "VASP 6.6.1", "in_general": "The crystal is relaxed with density functional theory in VASP, a plane-wave PAW code, using MS2, a meta-GGA functional, with spin. DFT starts from a learned potential's guess (PET-MAD or PET-OMat) where that lies near the starting structure, and from the starting structure too where the guess goes far. A few collinear magnetic orders are tried wherever a moment survives, and the relaxation keeps the starting symmetry unless such an order lowers it. All this is at 0 K, for perfectly ordered crystals, without zero-point energy, spin–orbit coupling, a Hubbard U or long-range dispersion forces. VASP gives the energies, forces and stresses, and our own optimiser moves the atoms and the cell, with the stress corrected for the finite cutoff. In our tests, runs on one structure settled in states up to 0.17 eV per atom apart, and volumes were up to 8% too small.", "caveats": ["Spin–orbit coupling, which is left out, may narrow this gap. In our tests on 207 iodides, pooled over methods from PBE and r²SCAN to hybrids and G₀W₀, it took 0.2 eV off the gap in the median, and up to 0.5."]}, "structure": {"cell": {"a": 7.941, "b": 4.56, "c": 9.906}, "sites": [["I", "8f", 0, 0.1518, 0.1198]], "relaxed_in": "MS2", "starting_structure": "a measured one from the Crystallography Open Database", "before_relaxation": {"space_group": "Cmce", "cell": {"a": 7.255, "b": 4.795, "c": 9.78}, "sites": [["I", "8f", 0, 0.15, 0.117]]}}, "values": {"volume_Å3_per_atom": 44.84, "density_g_per_cm3": 4.7, "formation_energy_eV_per_atom": 0.0, "band_gap_eV": 1.42, "least_direct_gap_eV": 1.48, "magnetic_order": "none"}, "measured": ["Measured at an unlisted temperature: a = 7.255 Å, b = 4.795 Å and c = 9.780 Å (Harris et al., Journal of the American Chemical Society, 1928; COD 1010091). Cells that old were often given in kX units, and so may be 0.2% too short. The relaxed volume is 5.4% larger. In the measured cell, the relaxed fractional coordinates put every atom within 0.03 Å of its measured place."], "notes_on_the_results": {"notes": ["Relaxed I: space group Cmce, 4 atoms in the primitive cell, 44.84 Å³ per atom, 4.70 g/cm³", "Neighbours: I has 1 I at 2.75 Å.", "The strongest bonds, judged by their lengths, form separate I₂ groups, and the shortest contact between those is I–I at 3.44 Å.", "Formation energy: 0.000 eV per atom, from solid I₂ (space group Cmce).", "Magnetism: no moments survive from a start with parallel spins.", "Band gap (MS2): 1.42 eV, indirect, from Γ to a point near k = (1, 0.06, 0). The least direct gap is 1.48 eV, at Γ. Spin–orbit coupling, which is left out, may narrow this gap. In our tests on 207 iodides, pooled over methods from PBE and r²SCAN to hybrids and G₀W₀, it took 0.2 eV off the gap in the median, and up to 0.5. Here k is in the reciprocal axes of the conventional cell."]}, "run_times": {"this_calculation": ["VASP, MS2 single point (4 atoms, 32 k-points, spin-polarised, light settings): 28 s on 4 vCPUs (Intel Xeon).", "The learned potential PET-OMat, finite-difference Hessian to precondition DFT's relaxation, 2 runs (4 atoms): 10 s each on 4 vCPUs (AMD EPYC).", "VASP, MS2 relaxation, 2 runs (4 atoms): 1.8 min (32 k-points, 4 steps) and 3.5 min (147 k-points, 5 steps) on 4 vCPUs (AMD EPYC).", "VASP, MS2 single point with band energies (4 atoms, 75 k-points, bands at 146 k-points): 3.4 min on 4 vCPUs (Intel Xeon).", "Together these used 38 vCPU-minutes."]}}